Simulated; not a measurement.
{"material": "amorphous Sm₀.₆Al₀.₄O₁.₅ on 4H-SiC", "family": "amorphous insulators on GaN and silicon carbide", "design": {"channel": "4H-SiC", "host": "Sm", "guest": "Al", "share": 0.4, "nitrogen": 0}, "what": "one periodic stack of amorphous Sm₀.₆Al₀.₄O₁.₅ and 4H-SiC(0001), with two interfaces", "formula": "Al16Sm24C120H24O72Si120", "method": "Quenched from the melt with the learned potential PET-MAD, and partly relaxed in r²SCAN (our DFT code) with the channel's inner planes held. The barriers use this stack's line-up, HSE06 edges for the channel, and dielectric-dependent PBE0 edges for the vibrating glass. The channel is two mirrored halves, whose backs are capped with hydrogen and face each other across a gap.", "check_against_measurements": {"summary": "Barriers for holes were compared with 18 photoemission values from three groups, mostly of simple oxides on GaN. A change of insulator within one group's values was 0.63 eV off, against 1.03 eV for predicting no change, but among the metal oxides alone it was hardly better than predicting no change. Barriers for electrons failed the same check (1.6 eV off, no better than no change), and oxynitrides, the interface's own dipole and the other properties are unchecked.", "properties": {"barrier for holes": {"bar": "missed, with an error in a change of 0.63 eV, where 0.5 was allowed and predicting no change gives 1.03", "least_change_taken_as_resolved": "0.65 eV"}}, "failed": {"barrier for electrons": "an error in a change of 1.63 eV, against a bar of 0.50 and 1.60 for predicting no change"}}, "known_limit": "Against 12 measured cases on GaN and SiC, ten of this method's conduction edges were within about 0.8 eV, as often high as low. MgO's was about 3 eV too low, and that of an oxide of Al and Ti 1.5 eV too high. So a change in the barrier for electrons between insulators was no better than predicting none. Where our DFT code holds a lanthanide's 4f shell in the core, it uses pslibrary's PAW files with an added f projector. That projector was set by agreement with VASP, so a repeat in VASP isn't wholly independent.", "caveats": ["The learned potential treated Sm as Y. DFT has Sm with its 4f shell in the core, so the edges leave out any 4f levels.", "By our own rule, a cell is partly crystallised if its cations' strongest Bragg peak is over half a perfect crystal's. Glassy ones have 0.15 to 0.4 of it, and some lie between.", "The hybrid's gaps of these glasses can miss those of real films by about 2 eV either way. Silica's is 9.9 eV against a measured 8.9 (Afanas'ev and Stesmans, 2000), and MgO's barriers on GaN are 2.3 eV for holes and 0.1 for electrons, against a measured 1.2 and 2.8 (Supardan and colleagues, 2019)."], "quench_ps": 13.8, "partly_crystallised": false, "strongest_bragg_peak_of_the_cations": 0.239, "barriers_ev": {"electrons": 0.535, "holes": 2.35}, "r2scan_gap_at_one_k_point_ev": 2.569, "largest_force_left_ev_angstrom": 0.071, "structure_from_learned_potential": {"lattice_angstrom": [[9.228, 5.328, 0.0], [-9.228, 5.328, 0.0], [0.0, 0.0, 44.959]], "sites_fractional": [["Si", 0.0021, 0.4978, 0.6095], ["Si", 0.1607, 0.8241, 0.6103], ["Si", 0.0041, 0.0009, 0.6099], ["Si", 0.162, 0.3311, 0.6091], ["Si", 0.334, 0.663, 0.6113], ["Si", 0.3332, 0.1677, 0.6089], ["Si", 0.4954, 0.4951, 0.6097], ["Si", 0.6664, 0.8329, 0.6106], ["Si", 0.4974, 0.9972, 0.6108], ["Si", 0.6639, 0.3357, 0.61], ["Si", 0.8321, 0.6666, 0.6113], ["Si", 0.833, 0.1661, 0.6095], ["C", 0.168, 0.6629, 0.5959], ["C", 0.3298, 0.9965, 0.5968], ["C", 0.1672, 0.1677, 0.5954], ["C", 0.3308, 0.4973, 0.5959], ["C", 0.4989, 0.8317, 0.5966], ["C", 0.4995, 0.3327, 0.5947], ["C", 0.6645, 0.6644, 0.5969], ["C", 0.834, 0.9995, 0.5964], ["C", 0.6647, 0.1666, 0.5969], ["C", 0.8341, 0.5005, 0.597], ["C", 0.9977, 0.8307, 0.5959], ["C", 0.9975, 0.3311, 0.5948], ["Si", 0.1672, 0.6661, 0.5538], ["Si", 0.3325, 0.9991, 0.5541], ["Si", 0.1667, 0.1669, 0.5535], ["Si", 0.3329, 0.4997, 0.5538], ["Si", 0.4995, 0.8329, 0.5541], ["Si", 0.5, 0.3333, 0.5532], ["Si", 0.6665, 0.6664, 0.5542], ["Si", 0.8333, 0.9998, 0.554], ["Si", 0.6661, 0.1666, 0.554], ["Si", 0.8335, 0.5004, 0.5541], ["Si", 0.9993, 0.8326, 0.5539], ["Si", 0.9996, 0.333, 0.5532], ["C", 0.1667, 0.5, 0.5397], ["C", 0.3333, 0.8333, 0.5397], ["C", 0.1667, 1.0, 0.5397], ["C", 0.3333, 0.3333, 0.5397], ["C", 0.5, 0.6667, 0.5397], ["C", 0.5, 0.1667, 0.5397], ["C", 0.6667, 0.5, 0.5397], ["C", 0.8333, 0.8333, 0.5397], ["C", 0.6667, 1.0, 0.5397], ["C", 0.8333, 0.3333, 0.5397], ["C", 0.0, 0.6667, 0.5397], ["C", 0.0, 0.1667, 0.5397], ["Si", 0.1667, 0.5, 0.4975], ["Si", 0.3333, 0.8333, 0.4975], ["Si", 0.1667, 1.0, 0.4975], ["Si", 0.3333, 0.3333, 0.4975], ["Si", 0.5, 0.6667, 0.4975], ["Si", 0.5, 0.1667, 0.4975], ["Si", 0.6667, 0.5, 0.4975], ["Si", 0.8333, 0.8333, 0.4975], ["Si", 0.6667, 1.0, 0.4975], ["Si", 0.8333, 0.3333, 0.4975], ["Si", 0.0, 0.6667, 0.4975], ["Si", 0.0, 0.1667, 0.4975], ["C", 0.1667, 0.6667, 0.4835], ["C", 0.3333, 0.0, 0.4835], ["C", 0.1667, 0.1667, 0.4835], ["C", 0.3333, 0.5, 0.4835], ["C", 0.5, 0.8333, 0.4835], ["C", 0.5, 0.3333, 0.4835], ["C", 0.6667, 0.6667, 0.4835], ["C", 0.8333, 0.0, 0.4835], ["C", 0.6667, 0.1667, 0.4835], ["C", 0.8333, 0.5, 0.4835], ["C", 0.0, 0.8333, 0.4835], ["C", 0.0, 0.3333, 0.4835], ["Si", 0.1667, 0.6667, 0.4415], ["Si", 0.3333, 0.0, 0.4415], ["Si", 0.1667, 0.1667, 0.4415], ["Si", 0.3333, 0.5, 0.4415], ["Si", 0.5, 0.8333, 0.4415], ["Si", 0.5, 0.3333, 0.4415], ["Si", 0.6667, 0.6667, 0.4415], ["Si", 0.8333, 0.0, 0.4415], ["Si", 0.6667, 0.1667, 0.4415], ["Si", 0.8333, 0.5, 0.4415], ["Si", 0.0, 0.8333, 0.4415], ["Si", 0.0, 0.3333, 0.4415], ["C", 1.0, 0.5, 0.4277], ["C", 0.1667, 0.8333, 0.4277], ["C", 0.0, 0.0, 0.4277], ["C", 0.1667, 0.3333, 0.4277], ["C", 0.3333, 0.6667, 0.4277], ["C", 0.3333, 0.1667, 0.4277], ["C", 0.5, 0.5, 0.4277], ["C", 0.6667, 0.8333, 0.4277], ["C", 0.5, 1.0, 0.4277], ["C", 0.6667, 0.3333, 0.4277], ["C", 0.8333, 0.6667, 0.4277], ["C", 0.8333, 0.1667, 0.4277], ["Si", 1.0, 0.5, 0.3855], ["Si", 0.1667, 0.8333, 0.3855], ["Si", 0.0, 0.0, 0.3855], ["Si", 0.1667, 0.3333, 0.3855], ["Si", 0.3333, 0.6667, 0.3855], ["Si", 0.3333, 0.1667, 0.3855], ["Si", 0.5, 0.5, 0.3855], ["Si", 0.6667, 0.8333, 0.3855], ["Si", 0.5, 1.0, 0.3855], ["Si", 0.6667, 0.3333, 0.3855], ["Si", 0.8333, 0.6667, 0.3855], ["Si", 0.8333, 0.1667, 0.3855], ["C", 0.1667, 0.6667, 0.3715], ["C", 0.3333, 0.0, 0.3715], ["C", 0.1667, 0.1667, 0.3715], ["C", 0.3333, 0.5, 0.3715], ["C", 0.5, 0.8333, 0.3715], ["C", 0.5, 0.3333, 0.3715], ["C", 0.6667, 0.6667, 0.3715], ["C", 0.8333, 0.0, 0.3715], ["C", 0.6667, 0.1667, 0.3715], ["C", 0.8333, 0.5, 0.3715], ["C", 0.0, 0.8333, 0.3715], ["C", 0.0, 0.3333, 0.3715], ["H", 0.1667, 0.6667, 0.3477], ["H", 0.3333, 0.0, 0.3477], ["H", 0.1667, 0.1667, 0.3477], ["H", 0.3333, 0.5, 0.3477], ["H", 0.5, 0.8333, 0.3477], ["H", 0.5, 0.3333, 0.3477], ["H", 0.6667, 0.6667, 0.3477], ["H", 0.8333, 0.0, 0.3477], ["H", 0.6667, 0.1667, 0.3477], ["H", 0.8333, 0.5, 0.3477], ["H", 0.0, 0.8333, 0.3477], ["H", 0.0, 0.3333, 0.3477], ["Si", 0.0, 0.5027, 1.0], ["Si", 0.1689, 0.8388, 0.0001], ["Si", 0.9985, 0.0027, 0.9988], ["Si", 0.1657, 0.3417, 0.9991], ["Si", 0.3351, 0.6761, 0.9999], ["Si", 0.3374, 0.1743, 0.9997], ["Si", 0.5038, 0.5051, 0.0002], ["Si", 0.6654, 0.835, 0.9997], ["Si", 0.5042, 0.0078, 0.0003], ["Si", 0.6725, 0.3462, 0.9993], ["Si", 0.837, 0.6731, 0.0008], ["Si", 0.8346, 0.171, 0.0008], ["C", 0.1673, 0.6712, 0.0137], ["C", 0.3352, 0.006, 0.0136], ["C", 0.1672, 0.1723, 0.0121], ["C", 0.3352, 0.5067, 0.0126], ["C", 0.5013, 0.8388, 0.0143], ["C", 0.5028, 0.3385, 0.0141], ["C", 0.6677, 0.6703, 0.0142], ["C", 0.8332, 0.0024, 0.0136], ["C", 0.6693, 0.175, 0.0132], ["C", 0.8367, 0.506, 0.0145], ["C", 0.0043, 0.841, 0.014], ["C", 0.0008, 0.3368, 0.0147], ["Si", 0.1666, 0.6674, 0.0559], ["Si", 0.3334, 0.001, 0.0559], ["Si", 0.1664, 0.1674, 0.0553], ["Si", 0.3335, 0.5012, 0.0556], ["Si", 0.5001, 0.834, 0.0561], ["Si", 0.5007, 0.3341, 0.0561], ["Si", 0.6666, 0.6671, 0.056], ["Si", 0.8334, 0.0001, 0.0558], ["Si", 0.6671, 0.1684, 0.0557], ["Si", 0.8337, 0.5006, 0.0561], ["Si", 0.001, 0.835, 0.056], ["Si", 0.0002, 0.3337, 0.0562], ["C", 0.1667, 0.5, 0.0699], ["C", 0.3333, 0.8333, 0.0699], ["C", 0.1667, 1.0, 0.0699], ["C", 0.3333, 0.3333, 0.0699], ["C", 0.5, 0.6667, 0.0699], ["C", 0.5, 0.1667, 0.0699], ["C", 0.6667, 0.5, 0.0699], ["C", 0.8333, 0.8333, 0.0699], ["C", 0.6667, 1.0, 0.0699], ["C", 0.8333, 0.3333, 0.0699], ["C", 0.0, 0.6667, 0.0699], ["C", 0.0, 0.1667, 0.0699], ["Si", 0.1667, 0.5, 0.112], ["Si", 0.3333, 0.8333, 0.112], ["Si", 0.1667, 1.0, 0.112], ["Si", 0.3333, 0.3333, 0.112], ["Si", 0.5, 0.6667, 0.112], ["Si", 0.5, 0.1667, 0.112], ["Si", 0.6667, 0.5, 0.112], ["Si", 0.8333, 0.8333, 0.112], ["Si", 0.6667, 1.0, 0.112], ["Si", 0.8333, 0.3333, 0.112], ["Si", 0.0, 0.6667, 0.112], ["Si", 0.0, 0.1667, 0.112], ["C", 0.1667, 0.6667, 0.126], ["C", 0.3333, 0.0, 0.126], ["C", 0.1667, 0.1667, 0.126], ["C", 0.3333, 0.5, 0.126], ["C", 0.5, 0.8333, 0.126], ["C", 0.5, 0.3333, 0.126], ["C", 0.6667, 0.6667, 0.126], ["C", 0.8333, 0.0, 0.126], ["C", 0.6667, 0.1667, 0.126], ["C", 0.8333, 0.5, 0.126], ["C", 0.0, 0.8333, 0.126], ["C", 0.0, 0.3333, 0.126], ["Si", 0.1667, 0.6667, 0.168], ["Si", 0.3333, 0.0, 0.168], ["Si", 0.1667, 0.1667, 0.168], ["Si", 0.3333, 0.5, 0.168], ["Si", 0.5, 0.8333, 0.168], ["Si", 0.5, 0.3333, 0.168], ["Si", 0.6667, 0.6667, 0.168], ["Si", 0.8333, 0.0, 0.168], ["Si", 0.6667, 0.1667, 0.168], ["Si", 0.8333, 0.5, 0.168], ["Si", 0.0, 0.8333, 0.168], ["Si", 0.0, 0.3333, 0.168], ["C", 1.0, 0.5, 0.1819], ["C", 0.1667, 0.8333, 0.1819], ["C", 0.0, 0.0, 0.1819], ["C", 0.1667, 0.3333, 0.1819], ["C", 0.3333, 0.6667, 0.1819], ["C", 0.3333, 0.1667, 0.1819], ["C", 0.5, 0.5, 0.1819], ["C", 0.6667, 0.8333, 0.1819], ["C", 0.5, 1.0, 0.1819], ["C", 0.6667, 0.3333, 0.1819], ["C", 0.8333, 0.6667, 0.1819], ["C", 0.8333, 0.1667, 0.1819], ["Si", 1.0, 0.5, 0.224], ["Si", 0.1667, 0.8333, 0.224], ["Si", 0.0, 0.0, 0.224], ["Si", 0.1667, 0.3333, 0.224], ["Si", 0.3333, 0.6667, 0.224], ["Si", 0.3333, 0.1667, 0.224], ["Si", 0.5, 0.5, 0.224], ["Si", 0.6667, 0.8333, 0.224], ["Si", 0.5, 1.0, 0.224], ["Si", 0.6667, 0.3333, 0.224], ["Si", 0.8333, 0.6667, 0.224], ["Si", 0.8333, 0.1667, 0.224], ["C", 0.1667, 0.6667, 0.238], ["C", 0.3333, 0.0, 0.238], ["C", 0.1667, 0.1667, 0.238], ["C", 0.3333, 0.5, 0.238], ["C", 0.5, 0.8333, 0.238], ["C", 0.5, 0.3333, 0.238], ["C", 0.6667, 0.6667, 0.238], ["C", 0.8333, 0.0, 0.238], ["C", 0.6667, 0.1667, 0.238], ["C", 0.8333, 0.5, 0.238], ["C", 0.0, 0.8333, 0.238], ["C", 0.0, 0.3333, 0.238], ["H", 0.1667, 0.6667, 0.2618], ["H", 0.3333, 0.0, 0.2618], ["H", 0.1667, 0.1667, 0.2618], ["H", 0.3333, 0.5, 0.2618], ["H", 0.5, 0.8333, 0.2618], ["H", 0.5, 0.3333, 0.2618], ["H", 0.6667, 0.6667, 0.2618], ["H", 0.8333, 0.0, 0.2618], ["H", 0.6667, 0.1667, 0.2618], ["H", 0.8333, 0.5, 0.2618], ["H", 0.0, 0.8333, 0.2618], ["H", 0.0, 0.3333, 0.2618], ["O", 0.8172, 0.5985, 0.9095], ["O", 0.6868, 0.9737, 0.7629], ["Sm", 0.3973, 0.5728, 0.9297], ["Sm", 0.9436, 0.6015, 0.6815], ["Al", 0.7416, 0.9468, 0.7283], ["O", 0.1875, 0.6999, 0.837], ["O", 0.128, 0.2303, 0.8581], ["Sm", 0.4151, 0.0983, 0.8887], ["Sm", 0.0722, 0.0021, 0.8622], ["O", 0.609, 0.2134, 0.8566], ["O", 0.8321, 0.6687, 0.6485], ["O", 0.3489, 0.1935, 0.9629], ["Al", 0.3476, 0.8599, 0.9472], ["Al", 0.9985, 0.6412, 0.8353], ["O", 0.4613, 0.4124, 0.7], ["Sm", 0.9856, 0.8404, 0.7451], ["O", 0.2771, 0.0194, 0.8497], ["Sm", 0.3639, 0.4218, 0.8574], ["O", 0.7824, 0.2946, 0.7513], ["Al", 0.7629, 0.4248, 0.924], ["O", 0.5016, 0.4955, 0.9634], ["O", 0.4805, 0.1879, 0.6939], ["O", 0.3389, 0.7366, 0.7853], ["O", 0.0187, 0.0058, 0.6459], ["O", 0.5515, 0.7311, 0.8982], ["Sm", 0.7287, 0.701, 0.8769], ["O", 0.9272, 0.0004, 0.7256], ["O", 0.8781, 0.3603, 0.6933], ["O", 0.8497, 0.6838, 0.9657], ["O", 0.2172, 0.9198, 0.7578], ["O", 0.9906, 0.212, 0.9151], ["Al", 0.2607, 0.6085, 0.8142], ["O", 0.9766, 0.234, 0.7575], ["O", 0.9947, 0.4856, 0.9642], ["O", 0.0062, 0.4869, 0.6463], ["O", 0.8892, 0.8997, 0.9023], ["Al", 0.9747, 0.3323, 0.9431], ["O", 0.5959, 0.4779, 0.8614], ["O", 0.1958, 0.1189, 0.7066], ["Al", 0.0907, 0.1796, 0.727], ["O", 0.4723, 0.1337, 0.7972], ["O", 0.6846, 0.0259, 0.7025], ["O", 0.6704, 0.3707, 0.9629], ["O", 0.3426, 0.1798, 0.6454], ["O", 0.4941, 0.9311, 0.8342], ["O", 0.7587, 0.8327, 0.8347], ["Sm", 0.3739, 0.1743, 0.737], ["O", 0.1421, 0.332, 0.6458], ["Sm", 0.8574, 0.8616, 0.6752], ["Sm", 0.023, 0.3647, 0.8729], ["O", 0.6727, 0.7815, 0.7094], ["O", 0.6592, 0.8322, 0.9636], ["Sm", 0.1296, 0.2305, 0.7999], ["O", 0.3373, 0.6957, 0.9625], ["O", 0.0804, 0.3188, 0.7035], ["O", 0.6712, 0.8361, 0.6471], ["O", 0.8893, 0.375, 0.9132], ["O", 0.8412, 0.1759, 0.9641], ["O", 0.6837, 0.4099, 0.8105], ["O", 0.1551, 0.3525, 0.9621], ["Al", 0.5037, 0.3174, 0.7976], ["O", 0.8937, 0.472, 0.8522], ["O", 0.0436, 0.984, 0.8084], ["Sm", 0.6635, 0.1785, 0.6774], ["O", 0.6488, 0.3434, 0.647], ["O", 0.7553, 0.1401, 0.8097], ["Sm", 0.2617, 0.73, 0.739], ["Al", 0.5925, 0.1171, 0.824], ["Sm", 0.8058, 0.4964, 0.7674], ["Al", 0.4953, 0.3425, 0.9427], ["Sm", 0.3897, 0.7619, 0.8708], ["O", 0.374, 0.8862, 0.9089], ["O", 0.1832, 0.8413, 0.9627], ["Al", 0.4872, 0.3245, 0.6672], ["O", 0.4216, 0.6373, 0.8334], ["O", 0.993, 0.9997, 0.9615], ["Al", 0.9567, 0.3601, 0.7295], ["O", 0.8419, 0.1814, 0.6464], ["O", 0.4975, 0.002, 0.9641], ["Sm", 0.2464, 0.9825, 0.6766], ["O", 0.3453, 0.8765, 0.7027], ["O", 0.3438, 0.6533, 0.6479], ["O", 0.0378, 0.5493, 0.7376], ["O", 0.9717, 0.688, 0.7979], ["Sm", 0.6051, 0.8378, 0.8049], ["O", 0.1361, 0.4273, 0.8188], ["O", 0.4783, 0.4709, 0.646], ["Sm", 0.7916, 0.9876, 0.9317], ["Sm", 0.2675, 0.9189, 0.8062], ["Sm", 0.989, 0.7986, 0.9309], ["Al", 0.7015, 0.4013, 0.8493], ["Sm", 0.3109, 0.4686, 0.6793], ["O", 0.3733, 0.3637, 0.9143], ["Sm", 0.5774, 0.5761, 0.7325], ["O", 0.3607, 0.3239, 0.8147], ["O", 0.943, 0.7592, 0.85], ["O", 0.5439, 0.3858, 0.7611], ["Sm", 0.4982, 0.8234, 0.6805], ["O", 0.1453, 0.8004, 0.646], ["O", 0.0261, 0.8177, 0.6986], ["Al", 0.7943, 0.1612, 0.7719], ["O", 0.5002, 0.9963, 0.6475], ["O", 0.8002, 0.6052, 0.7268], ["O", 0.7722, 0.7532, 0.7778], ["O", 0.2451, 0.528, 0.8885], ["Al", 0.884, 0.8051, 0.8113], ["O", 0.381, 0.6304, 0.7154], ["O", 0.2193, 0.2315, 0.7571], ["Al", 0.9893, 0.326, 0.6658], ["O", 0.1867, 0.0198, 0.9063], ["O", 0.5788, 0.2964, 0.9135], ["Sm", 0.1665, 0.181, 0.9311]]}, "structure_after_r2scan": {"lattice_angstrom": [[9.228, 5.328, 0.0], [-9.228, 5.328, 0.0], [0.0, 0.0, 44.959]], "sites_fractional": [["Si", 0.0031, 0.4966, 0.6085], ["Si", 0.159, 0.8206, 0.6094], ["Si", 0.0075, 0.0006, 0.6085], ["Si", 0.1609, 0.3284, 0.6078], ["Si", 0.3338, 0.6607, 0.6105], ["Si", 0.3349, 0.169, 0.6084], ["Si", 0.4977, 0.4949, 0.6088], ["Si", 0.6677, 0.8317, 0.6094], ["Si", 0.4969, 0.9955, 0.6105], ["Si", 0.6666, 0.3347, 0.6098], ["Si", 0.8315, 0.6674, 0.61], ["Si", 0.8329, 0.1643, 0.6084], ["C", 0.1688, 0.6616, 0.5951], ["C", 0.3292, 0.9956, 0.5969], ["C", 0.1691, 0.1677, 0.5944], ["C", 0.3312, 0.4954, 0.5955], ["C", 0.4992, 0.8307, 0.5962], ["C", 0.5022, 0.3323, 0.5944], ["C", 0.6643, 0.6636, 0.5957], ["C", 0.8357, 0.9987, 0.5957], ["C", 0.6644, 0.1649, 0.5965], ["C", 0.8351, 0.5004, 0.5967], ["C", 0.9982, 0.8297, 0.5949], ["C", 0.997, 0.3298, 0.5939], ["Si", 0.1674, 0.6657, 0.5535], ["Si", 0.3323, 0.9989, 0.5541], ["Si", 0.1672, 0.167, 0.553], ["Si", 0.3329, 0.4993, 0.5536], ["Si", 0.4995, 0.8326, 0.554], ["Si", 0.5006, 0.3332, 0.5531], ["Si", 0.6663, 0.6661, 0.5537], ["Si", 0.8338, 0.9997, 0.5537], ["Si", 0.6659, 0.1664, 0.5539], ["Si", 0.8336, 0.5003, 0.554], ["Si", 0.9994, 0.8324, 0.5535], ["Si", 0.9995, 0.3328, 0.5528], ["C", 0.1667, 0.5, 0.5397], ["C", 0.3333, 0.8333, 0.5397], ["C", 0.1667, 1.0, 0.5397], ["C", 0.3333, 0.3333, 0.5397], ["C", 0.5, 0.6667, 0.5397], ["C", 0.5, 0.1667, 0.5397], ["C", 0.6667, 0.5, 0.5397], ["C", 0.8333, 0.8333, 0.5397], ["C", 0.6667, 1.0, 0.5397], ["C", 0.8333, 0.3333, 0.5397], ["C", 0.0, 0.6667, 0.5397], ["C", 0.0, 0.1667, 0.5397], ["Si", 0.1667, 0.5, 0.4975], ["Si", 0.3333, 0.8333, 0.4975], ["Si", 0.1667, 1.0, 0.4975], ["Si", 0.3333, 0.3333, 0.4975], ["Si", 0.5, 0.6667, 0.4975], ["Si", 0.5, 0.1667, 0.4975], ["Si", 0.6667, 0.5, 0.4975], ["Si", 0.8333, 0.8333, 0.4975], ["Si", 0.6667, 1.0, 0.4975], ["Si", 0.8333, 0.3333, 0.4975], ["Si", 0.0, 0.6667, 0.4975], ["Si", 0.0, 0.1667, 0.4975], ["C", 0.1667, 0.6667, 0.4835], ["C", 0.3333, 0.0, 0.4835], ["C", 0.1667, 0.1667, 0.4835], ["C", 0.3333, 0.5, 0.4835], ["C", 0.5, 0.8333, 0.4835], ["C", 0.5, 0.3333, 0.4835], ["C", 0.6667, 0.6667, 0.4835], ["C", 0.8333, 0.0, 0.4835], ["C", 0.6667, 0.1667, 0.4835], ["C", 0.8333, 0.5, 0.4835], ["C", 0.0, 0.8333, 0.4835], ["C", 0.0, 0.3333, 0.4835], ["Si", 0.1667, 0.6667, 0.4415], ["Si", 0.3333, 0.0, 0.4415], ["Si", 0.1667, 0.1667, 0.4415], ["Si", 0.3333, 0.5, 0.4415], ["Si", 0.5, 0.8333, 0.4415], ["Si", 0.5, 0.3333, 0.4415], ["Si", 0.6667, 0.6667, 0.4415], ["Si", 0.8333, 0.0, 0.4415], ["Si", 0.6667, 0.1667, 0.4415], ["Si", 0.8333, 0.5, 0.4415], ["Si", 0.0, 0.8333, 0.4415], ["Si", 0.0, 0.3333, 0.4415], ["C", 1.0, 0.5, 0.4277], ["C", 0.1667, 0.8333, 0.4277], ["C", 0.0, 0.0, 0.4277], ["C", 0.1667, 0.3333, 0.4277], ["C", 0.3333, 0.6667, 0.4277], ["C", 0.3333, 0.1667, 0.4277], ["C", 0.5, 0.5, 0.4277], ["C", 0.6667, 0.8333, 0.4277], ["C", 0.5, 1.0, 0.4277], ["C", 0.6667, 0.3333, 0.4277], ["C", 0.8333, 0.6667, 0.4277], ["C", 0.8333, 0.1667, 0.4277], ["Si", 1.0, 0.5, 0.3855], ["Si", 0.1667, 0.8333, 0.3855], ["Si", 0.0, 0.0, 0.3855], ["Si", 0.1667, 0.3333, 0.3855], ["Si", 0.3333, 0.6667, 0.3855], ["Si", 0.3333, 0.1667, 0.3855], ["Si", 0.5, 0.5, 0.3855], ["Si", 0.6667, 0.8333, 0.3855], ["Si", 0.5, 1.0, 0.3855], ["Si", 0.6667, 0.3333, 0.3855], ["Si", 0.8333, 0.6667, 0.3855], ["Si", 0.8333, 0.1667, 0.3855], ["C", 0.1667, 0.6667, 0.3715], ["C", 0.3333, 0.0, 0.3715], ["C", 0.1667, 0.1667, 0.3715], ["C", 0.3333, 0.5, 0.3715], ["C", 0.5, 0.8333, 0.3715], ["C", 0.5, 0.3333, 0.3715], ["C", 0.6667, 0.6667, 0.3715], ["C", 0.8333, 0.0, 0.3715], ["C", 0.6667, 0.1667, 0.3715], ["C", 0.8333, 0.5, 0.3715], ["C", 0.0, 0.8333, 0.3715], ["C", 0.0, 0.3333, 0.3715], ["H", 0.1667, 0.6667, 0.3477], ["H", 0.3333, 0.0, 0.3477], ["H", 0.1667, 0.1667, 0.3477], ["H", 0.3333, 0.5, 0.3477], ["H", 0.5, 0.8333, 0.3477], ["H", 0.5, 0.3333, 0.3477], ["H", 0.6667, 0.6667, 0.3477], ["H", 0.8333, 0.0, 0.3477], ["H", 0.6667, 0.1667, 0.3477], ["H", 0.8333, 0.5, 0.3477], ["H", 0.0, 0.8333, 0.3477], ["H", 0.0, 0.3333, 0.3477], ["Si", 0.9975, 0.4997, 0.0002], ["Si", 0.1678, 0.8361, 0.0012], ["Si", 0.9954, 0.998, 0.9991], ["Si", 0.1639, 0.3392, 0.9993], ["Si", 0.3326, 0.6732, 0.0011], ["Si", 0.3365, 0.1703, 0.0001], ["Si", 0.5031, 0.5009, 0.0009], ["Si", 0.6615, 0.8293, 0.0002], ["Si", 0.5037, 0.0052, 0.0008], ["Si", 0.6709, 0.342, 0.0003], ["Si", 0.8335, 0.6683, 0.0012], ["Si", 0.8325, 0.1675, 0.001], ["C", 0.1646, 0.6675, 0.0143], ["C", 0.3347, 0.0035, 0.0142], ["C", 0.1658, 0.1694, 0.0119], ["C", 0.3342, 0.5039, 0.0127], ["C", 0.4996, 0.8363, 0.0148], ["C", 0.5012, 0.3348, 0.0147], ["C", 0.6658, 0.6669, 0.0148], ["C", 0.8304, 0.9987, 0.0136], ["C", 0.6683, 0.1721, 0.0137], ["C", 0.8351, 0.503, 0.015], ["C", 0.0018, 0.8369, 0.0142], ["C", 0.9992, 0.3341, 0.0147], ["Si", 0.1659, 0.6665, 0.0562], ["Si", 0.3335, 0.0007, 0.0561], ["Si", 0.1661, 0.167, 0.0552], ["Si", 0.3334, 0.5007, 0.0557], ["Si", 0.5, 0.8337, 0.0563], ["Si", 0.5005, 0.3335, 0.0563], ["Si", 0.6663, 0.6665, 0.0562], ["Si", 0.8328, 0.9994, 0.0558], ["Si", 0.6669, 0.1678, 0.0559], ["Si", 0.8336, 0.5002, 0.0563], ["Si", 0.0005, 0.8341, 0.056], ["Si", 0.9998, 0.3333, 0.0562], ["C", 0.1667, 0.5, 0.0699], ["C", 0.3333, 0.8333, 0.0699], ["C", 0.1667, 1.0, 0.0699], ["C", 0.3333, 0.3333, 0.0699], ["C", 0.5, 0.6667, 0.0699], ["C", 0.5, 0.1667, 0.0699], ["C", 0.6667, 0.5, 0.0699], ["C", 0.8333, 0.8333, 0.0699], ["C", 0.6667, 1.0, 0.0699], ["C", 0.8333, 0.3333, 0.0699], ["C", 0.0, 0.6667, 0.0699], ["C", 0.0, 0.1667, 0.0699], ["Si", 0.1667, 0.5, 0.112], ["Si", 0.3333, 0.8333, 0.112], ["Si", 0.1667, 1.0, 0.112], ["Si", 0.3333, 0.3333, 0.112], ["Si", 0.5, 0.6667, 0.112], ["Si", 0.5, 0.1667, 0.112], ["Si", 0.6667, 0.5, 0.112], ["Si", 0.8333, 0.8333, 0.112], ["Si", 0.6667, 1.0, 0.112], ["Si", 0.8333, 0.3333, 0.112], ["Si", 0.0, 0.6667, 0.112], ["Si", 0.0, 0.1667, 0.112], ["C", 0.1667, 0.6667, 0.126], ["C", 0.3333, 0.0, 0.126], ["C", 0.1667, 0.1667, 0.126], ["C", 0.3333, 0.5, 0.126], ["C", 0.5, 0.8333, 0.126], ["C", 0.5, 0.3333, 0.126], ["C", 0.6667, 0.6667, 0.126], ["C", 0.8333, 0.0, 0.126], ["C", 0.6667, 0.1667, 0.126], ["C", 0.8333, 0.5, 0.126], ["C", 0.0, 0.8333, 0.126], ["C", 0.0, 0.3333, 0.126], ["Si", 0.1667, 0.6667, 0.168], ["Si", 0.3333, 0.0, 0.168], ["Si", 0.1667, 0.1667, 0.168], ["Si", 0.3333, 0.5, 0.168], ["Si", 0.5, 0.8333, 0.168], ["Si", 0.5, 0.3333, 0.168], ["Si", 0.6667, 0.6667, 0.168], ["Si", 0.8333, 0.0, 0.168], ["Si", 0.6667, 0.1667, 0.168], ["Si", 0.8333, 0.5, 0.168], ["Si", 0.0, 0.8333, 0.168], ["Si", 0.0, 0.3333, 0.168], ["C", 1.0, 0.5, 0.1819], ["C", 0.1667, 0.8333, 0.1819], ["C", 0.0, 0.0, 0.1819], ["C", 0.1667, 0.3333, 0.1819], ["C", 0.3333, 0.6667, 0.1819], ["C", 0.3333, 0.1667, 0.1819], ["C", 0.5, 0.5, 0.1819], ["C", 0.6667, 0.8333, 0.1819], ["C", 0.5, 1.0, 0.1819], ["C", 0.6667, 0.3333, 0.1819], ["C", 0.8333, 0.6667, 0.1819], ["C", 0.8333, 0.1667, 0.1819], ["Si", 1.0, 0.5, 0.224], ["Si", 0.1667, 0.8333, 0.224], ["Si", 0.0, 0.0, 0.224], ["Si", 0.1667, 0.3333, 0.224], ["Si", 0.3333, 0.6667, 0.224], ["Si", 0.3333, 0.1667, 0.224], ["Si", 0.5, 0.5, 0.224], ["Si", 0.6667, 0.8333, 0.224], ["Si", 0.5, 1.0, 0.224], ["Si", 0.6667, 0.3333, 0.224], ["Si", 0.8333, 0.6667, 0.224], ["Si", 0.8333, 0.1667, 0.224], ["C", 0.1667, 0.6667, 0.238], ["C", 0.3333, 0.0, 0.238], ["C", 0.1667, 0.1667, 0.238], ["C", 0.3333, 0.5, 0.238], ["C", 0.5, 0.8333, 0.238], ["C", 0.5, 0.3333, 0.238], ["C", 0.6667, 0.6667, 0.238], ["C", 0.8333, 0.0, 0.238], ["C", 0.6667, 0.1667, 0.238], ["C", 0.8333, 0.5, 0.238], ["C", 0.0, 0.8333, 0.238], ["C", 0.0, 0.3333, 0.238], ["H", 0.1667, 0.6667, 0.2618], ["H", 0.3333, 0.0, 0.2618], ["H", 0.1667, 0.1667, 0.2618], ["H", 0.3333, 0.5, 0.2618], ["H", 0.5, 0.8333, 0.2618], ["H", 0.5, 0.3333, 0.2618], ["H", 0.6667, 0.6667, 0.2618], ["H", 0.8333, 0.0, 0.2618], ["H", 0.6667, 0.1667, 0.2618], ["H", 0.8333, 0.5, 0.2618], ["H", 0.0, 0.8333, 0.2618], ["H", 0.0, 0.3333, 0.2618], ["O", 0.8161, 0.5872, 0.9093], ["O", 0.6777, 0.9592, 0.7603], ["Sm", 0.3991, 0.5722, 0.9319], ["Sm", 0.9271, 0.5912, 0.6793], ["Al", 0.7493, 0.9354, 0.7281], ["O", 0.1847, 0.6834, 0.8355], ["O", 0.1187, 0.2137, 0.8582], ["Sm", 0.4158, 0.0942, 0.8907], ["Sm", 0.0582, 0.9846, 0.8625], ["O", 0.6169, 0.1965, 0.8573], ["O", 0.8288, 0.6748, 0.6468], ["O", 0.3506, 0.1855, 0.9633], ["Al", 0.3461, 0.8565, 0.9492], ["Al", 0.995, 0.6215, 0.8334], ["O", 0.4768, 0.4173, 0.6987], ["Sm", 0.9809, 0.82, 0.7468], ["O", 0.2787, 0.0217, 0.8502], ["Sm", 0.3567, 0.4038, 0.858], ["O", 0.7654, 0.2608, 0.7454], ["Al", 0.7648, 0.4199, 0.9263], ["O", 0.5012, 0.4858, 0.9642], ["O", 0.4821, 0.1908, 0.6928], ["O", 0.3492, 0.7114, 0.7842], ["O", 0.0335, 0.0081, 0.644], ["O", 0.559, 0.7416, 0.8998], ["Sm", 0.7214, 0.6863, 0.8771], ["O", 0.9347, 0.9908, 0.7287], ["O", 0.8847, 0.3574, 0.6921], ["O", 0.8362, 0.6705, 0.9659], ["O", 0.2207, 0.9088, 0.7576], ["O", 0.9818, 0.2032, 0.9154], ["Al", 0.2668, 0.5951, 0.8142], ["O", 0.9719, 0.2238, 0.7578], ["O", 0.9898, 0.4823, 0.9643], ["O", 0.0081, 0.4819, 0.6451], ["O", 0.8867, 0.8908, 0.9028], ["Al", 0.9716, 0.3263, 0.944], ["O", 0.5917, 0.4556, 0.8612], ["O", 0.1976, 0.1167, 0.7045], ["Al", 0.0943, 0.1699, 0.7264], ["O", 0.4723, 0.1202, 0.7968], ["O", 0.7324, 0.0188, 0.6971], ["O", 0.6687, 0.3627, 0.9638], ["O", 0.3487, 0.1876, 0.6447], ["O", 0.4876, 0.92, 0.8334], ["O", 0.7766, 0.8388, 0.836], ["Sm", 0.3762, 0.1504, 0.7374], ["O", 0.1357, 0.3213, 0.6443], ["Sm", 0.8671, 0.8786, 0.6751], ["Sm", 0.0169, 0.3531, 0.8732], ["O", 0.673, 0.768, 0.7109], ["O", 0.6458, 0.8152, 0.9642], ["Sm", 0.1207, 0.2129, 0.7989], ["O", 0.3311, 0.6926, 0.9639], ["O", 0.0736, 0.3009, 0.7031], ["O", 0.675, 0.8345, 0.6455], ["O", 0.8879, 0.37, 0.9141], ["O", 0.8379, 0.1709, 0.9644], ["O", 0.6809, 0.3885, 0.8113], ["O", 0.1522, 0.3519, 0.9622], ["Al", 0.5024, 0.302, 0.7981], ["O", 0.8916, 0.4567, 0.8511], ["O", 0.0458, 0.9603, 0.8059], ["Sm", 0.6636, 0.1659, 0.6801], ["O", 0.6589, 0.3435, 0.6471], ["O", 0.7495, 0.122, 0.8077], ["Sm", 0.2608, 0.7199, 0.7392], ["Al", 0.5915, 0.105, 0.8237], ["Sm", 0.8033, 0.4705, 0.7661], ["Al", 0.4961, 0.3352, 0.9436], ["Sm", 0.3839, 0.755, 0.8715], ["O", 0.3663, 0.8748, 0.911], ["O", 0.1847, 0.8409, 0.9642], ["Al", 0.4985, 0.3283, 0.6662], ["O", 0.4267, 0.6266, 0.8344], ["O", 0.9858, 0.9889, 0.9622], ["Al", 0.9551, 0.3429, 0.728], ["O", 0.8398, 0.1771, 0.6451], ["O", 0.4996, 0.9997, 0.9645], ["Sm", 0.255, 0.9799, 0.6745], ["O", 0.3787, 0.8989, 0.7056], ["O", 0.3407, 0.6472, 0.6471], ["O", 0.0314, 0.5264, 0.7395], ["O", 0.9706, 0.6716, 0.7964], ["Sm", 0.6091, 0.828, 0.8044], ["O", 0.1412, 0.4162, 0.8199], ["O", 0.4876, 0.4737, 0.645], ["Sm", 0.7709, 0.9738, 0.9305], ["Sm", 0.2587, 0.9081, 0.8074], ["Sm", 0.9899, 0.7878, 0.9318], ["Al", 0.7005, 0.3834, 0.85], ["Sm", 0.3078, 0.4515, 0.6785], ["O", 0.3769, 0.3549, 0.9145], ["Sm", 0.5643, 0.5641, 0.736], ["O", 0.3572, 0.3078, 0.8136], ["O", 0.9379, 0.7363, 0.8484], ["O", 0.544, 0.3651, 0.7614], ["Sm", 0.5031, 0.8112, 0.68], ["O", 0.1386, 0.7894, 0.6448], ["O", 0.0334, 0.8104, 0.6992], ["Al", 0.7859, 0.1441, 0.7698], ["O", 0.4948, 0.9915, 0.6471], ["O", 0.7955, 0.5913, 0.7272], ["O", 0.758, 0.7334, 0.7802], ["O", 0.2447, 0.5183, 0.8892], ["Al", 0.8817, 0.787, 0.8117], ["O", 0.3759, 0.6188, 0.7146], ["O", 0.2238, 0.2277, 0.7556], ["Al", 0.9868, 0.3202, 0.664], ["O", 0.1816, 0.0048, 0.9065], ["O", 0.5844, 0.2948, 0.9144], ["Sm", 0.1597, 0.1702, 0.9317]]}, "definitions": "The barrier for holes is the channel's valence edge less the insulator's, and that for electrons is the insulator's conduction edge less the channel's. By our own rule, the glass's valence edge passes over one filled level for every 20 anions, which in oxides usually puts it 0.2 to 0.7 eV under the highest, and with nitrogen can put it further. Its conduction edge passes over up to as many empty levels that are spread over fewer than ten atoms.", "run_times": ["r²SCAN and HSE06 on the channel's crystal in our DFT code (8 atoms): 8 s on 16 vCPUs (Intel Xeon).", "melt, quench and vibrations of the glass with PET-MAD, 6 runs (105 atoms): 971 to 1,984 s each on 4 vCPUs (AMD EPYC, Intel Xeon).", "r²SCAN relaxation of the glass in our DFT code, 6 runs (105 atoms): 151 to 386 s each on 16 vCPUs (Intel Xeon).", "levels of the glass in our DFT code, once with HSE06 and twice with dielectric-dependent PBE0, 6 runs (105 atoms): 282 to 460 s each on 16 vCPUs (Intel Xeon).", "melt and quench of the insulator on the channel with PET-MAD, 10 runs (280 atoms): 544 to 1,414 s each on 16 vCPUs (AMD EPYC, Intel Xeon).", "r²SCAN relaxation of the stack in our DFT code, 10 runs (376 atoms): 192 to 633 s each on 16 vCPUs (Intel Xeon)."]}